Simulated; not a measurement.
{"formula": "YbVO4", "space_group": "I4_1/amd", "property": "relaxed structure and ground state", "method": {"name": "r²SCAN+D3", "program": "dft", "in_general": "The crystal is relaxed with density functional theory in a plane-wave PAW code, using r²SCAN+D3, with spin. That is r²SCAN, a meta-GGA functional, with the D3(BJ) correction for dispersion forces. DFT starts from a learned potential's guess (PET-MAD or PET-OMat) where that lies near the starting structure, and from the starting structure too where the guess goes far. A few collinear magnetic orders are tried wherever a moment survives, and the relaxation keeps the starting symmetry unless such an order lowers it. All this is at 0 K, for perfectly ordered crystals, without zero-point energy, spin–orbit coupling or a Hubbard U. D3 adds an attraction between pairs of atoms, whose strength goes by their elements and their numbers of neighbours. It is used with Becke–Johnson damping and without its three-body term. D4 has one, but its pair terms differ too, since they depend on charges and have other fitted numbers. In the binding between layers, chains or molecules, that difference outweighed the triples in about half of 38 crystals that we compared. For some elements the pairs' strength can change abruptly with the number of neighbours, which put steps of up to 75 meV per atom in the energies of their measured crystals as we scaled the cells. Such steps turned up with Cr, Mn, Fe, Co, Ni, Ge, Mo, Tc, Ru, Pd, In, Sn, W, Re, Tl and Pb, though seldom with some of them.", "caveats": ["r²SCAN binds trivalent Yb too weakly, by about 0.6 eV for each Yb atom beyond its usual error, and divalent YbCl₂ by 0.4, in our tests against measurement. It also puts Yb's filled 4f levels too high, which narrows the gap of a compound of divalent Yb or closes it."]}, "notes": ["r²SCAN binds trivalent Yb too weakly, by about 0.6 eV for each Yb atom beyond its usual error, and divalent YbCl₂ by 0.4, in our tests against measurement. It also puts Yb's filled 4f levels too high, which narrows the gap of a compound of divalent Yb or closes it."], "caution": "Some of these results are doubtful; see the notes after them.", "values": {"volume_Å3_per_atom": 12.75, "density_g_per_cm3": 6.25, "formation_energy_eV_per_atom": -3.089, "band_gap_eV": 0.92, "magnetic_order": "ferromagnetic", "net_spin_moment_μB_per_formula_unit": 1.0, "largest_atomic_spin_moment_μB": 0.96}, "structure": {"origin_choice": 2, "cell": {"a": 7.018, "c": 6.215}, "sites": [["Yb", "4a", 0, 0.75, 0.125], ["V", "4b", 0, 0.25, 0.375], ["O", "16h", 0, 0.0634, 0.1996]], "relaxed_in": "r²SCAN+D3", "starting_structure": "a calculated one from the Materials Project", "before_relaxation": {"space_group": "I4_1/amd", "origin_choice": 2, "cell": {"a": 7.285, "c": 6.414}, "sites": [["Yb", "4a", 0, 0.75, 0.125], ["V", "4b", 0, 0.25, 0.375], ["O", "16h", 0, 0.0632, 0.2066]]}}, "notes_on_the_results": {"notes": ["Relaxed YbVO₄: space group I4_1/amd, 12 atoms in the primitive cell, 12.75 Å³ per atom, 6.25 g/cm³", "Neighbours: Yb has 8 O (4 at 2.25 and 4 at 2.41 Å) [distorted YbO₈ triangular dodecahedron]. V has 4 O at 1.70 Å [VO₄ tetrahedron, angles 100 to 114°]. O has 1 V at 1.70 Å and 2 Yb at 2.25 and 2.41 Å. The shortest Yb–V distance is 3.11 Å, Yb–Yb 3.84 Å and V–V 3.84 Å.", "Formation energy: −3.089 eV per atom, from fcc Yb (space group Fm-3m), bcc V (space group Im-3m) and O₂ molecules.", "Magnetism: undecided, since the lowest states are too close to rank with confidence. One has opposed spins and no net moment, and the results here are for another, which is ferromagnetic, with a net moment of 1.00 μB per formula unit (μ₀M = 0.152 T). The moments within atomic spheres, whose radii are about 0.4 of each atom's shortest bond and so grow with it, are Yb 0.96 μB.", "This is the lowest state found from 15 collinear starts. On the structure to which parallel spins first relaxed, rougher runs with fewer k-points give the states these energies in meV per Yb, by the share of Yb–Yb pairs that are opposed: half at 3.84 Å and all at 7.03 Å, −286; 1/4 at 3.84 Å and half at 7.03 Å, −257; 3/4 at 3.84 Å and half at 7.03 Å, −257; 3/4 at 3.84 Å and none at 7.03 Å, −205; all at 3.84 Å and none at 7.03 Å, −124; parallel, 0. With each relaxed and with the full k-points, the best other state lies 0.2 meV per Yb higher. The gap depends on the order: in r²SCAN+D3 and on the same k-points, the other state, with opposed spins and no net moment, has a gap that is 0.07 eV wider. The list leaves out further states, from −148 up. In the list, the states at −124 and 0 are metals.", "Parallel spins gain 287 meV per Yb on leaving the crystal's symmetry, under which the electrons share a degenerate level's orbitals equally. That comes from filling some of those orbitals rather than others, together with the distortion, and mostly from the filling if the atoms hardly move.", "Spin–orbit coupling, which is left out here, splits an f shell's levels by itself, so the real crystal may have no such gain and no such distortion.", "The list is from before parallel spins gained 287 meV per Yb, so its differences hold much of that gain, and aren't couplings of the spins.", "Band gap (r²SCAN+D3): 0.92 eV. Whether it is direct is left open, since the calculated cell, of 48 atoms, is nearly 4 copies of a smaller one, whose bands it folds together."]}, "run_times": {"this_calculation": ["r²SCAN+D3 single point, 16 runs: from 8 s (12 atoms, 5×5×5 k-mesh, light settings) to 7.7 min (24 atoms, 54 k-points, spin-polarised, light settings) on 4 vCPUs, summing to 21 min.", "r²SCAN+D3 single point, 13 runs (spin-polarised): from 26 s (12 atoms, 576 k-points) to 13 min (48 atoms, 3×3×3 k-mesh, light settings) on 16 vCPUs, summing to 52 min.", "r²SCAN+D3 relaxation, 6 runs (spin-polarised): from 31 s (12 atoms, 5×5×5 k-mesh, 8 steps) to 15 min (24 atoms, 63 k-points, 6 steps) on 16 vCPUs, summing to 39 min.", "r²SCAN+D3 relaxation, 2 runs (48 atoms, spin-polarised): 6.7 min (3×3×3 k-mesh, 5 steps) and 38 min (4×4×4 k-mesh, 4 steps) on 32 vCPUs (AMD EPYC).", "r²SCAN+D3 relaxation, with its SCF unconverged, 4 runs (spin-polarised): from 1.7 min (24 atoms, 63 k-points) to 20 min (48 atoms, 4×4×4 k-mesh) on 16 vCPUs, summing to 29 min.", "r²SCAN+D3 single point with band energies, 2 runs (48 atoms, 4×4×4 k-mesh, spin-polarised): 8.0 min (bands at 23 k-points) and 14 min (bands at 64 k-points) on 16 vCPUs (Intel Xeon).", "s-dftd3, D3 dispersion energies at several volumes (12 atoms): 1 s on 4 vCPUs (AMD EPYC).", "Together these used 63 vCPU-hours."]}}